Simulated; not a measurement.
{"property": "local vibrational modes of a defect", "host": "bulk 2H-MoS₂", "formula": "MoS2", "defect": "Ta on a site of Mo paired with an interstitial H", "symbol": "Ta_Mo–H_i", "charge": "0", "space_group_of_the_host": "P6_3/mmc", "series": ["Local modes of an interstitial H paired with another defect, in bulk 2H-MoS₂", "Local modes of Ta_Mo–H_i in bulk 2H-MoS₂, by charge", "Local modes of Ta_Mo–H_i(0) across hosts"], "method": "Every value is calculated by DFT, and not measured, in the plane-wave PAW program VASP 6.6.1, and is in the meta-GGA r²SCAN unless it's under another method's name. The cell has 72 sites, on the measured lattice (Physical Review B 65, 0921051, 2002), with one mean-value k-point, a cutoff of 500 eV and the PAW files H_GW, Mo_sv_GW, S_GW and Ta_sv_GW. Each run began with a rough one in PBEsol. The form and spin that it starts from were the lowest at this charge in HSE06, in a search of many sites, shapes and spins in our DFT code, on an earlier build, in which this charge is stable for some Fermi levels. That leaves out states whose carrier spreads into the host's bands. Such a search misses a lower form in about 4% of cases. r²SCAN relaxed that start, and moved the light atom (H#1) by ±0.02 Å along three axes. The other force constants began as the perfect supercell's in r²SCAN, with guessed springs for new bonds. Those that a local mode needs were then calculated, by further moves along it, until at least 95% of it lay along calculated moves. That analysis is by our own code. To compare methods, the screened hybrid HSE06 and the GGAs PBEsol and RPBE were each set to relax the defect in that cell, and to move it there along the highest of those modes, up to three (only the highest of a degenerate set), allowing for a small change in their shape. All keep that one lattice. Each method's own would change its values. There is no dispersion term, spin–orbit coupling, temperature or zero-point expansion of the lattice.", "lab_check": "For modes of H, r²SCAN passed a check against 43 measured lines, mostly stretches, in Si, Ge, III–V and II–VI compounds and oxides. Taking the anharmonic fundamental where one is given, it was 3.3% off on average and 12% at worst, and its changes between defects in one host were 15% off, with the right sign in all 61 that were over 3%. Ten of those stretches have only a harmonic value, which was 5% too high on average. With the same anharmonic shifts, HSE06 was about 4% off (mostly too high), PBEsol 6% (mostly too low) and RPBE 3%. Over both H and heavier atoms, 45 isotope shifts were 4.6% off. Most of the measured lines were read in abstracts, reviews and tables, and no mode in a gap of the host's bands was among them.", "known_error": "In 95 defects in oxides, nitrides and other crystals with wide gaps, a cell of about twice this size changed local modes by 0.5% on average and 2.6% at most, but for one that relaxed otherwise. A 2×2×2 k-mesh changed those of about 120 defects by 0.2% on average and 3% at most. Harder PAW files at 950 eV changed 115 defects' modes by 0.5% on average and 7% at most. Moving every atom changed three defects' by at most 0.2%. A mode near a band's edge can count as local in one cell and not in another, and one can be missed if it's weakly localised, above all in a gap, or if it lies mostly on a displaced neighbour. Under 1,000 cm⁻¹ HSE06's values, which come from its forces, are now and then rough. ", "definitions": "A local mode here lies outside the perfect crystal's phonon bands (over 1% above their top, or in a gap and 2.5% clear of them), and has at least 30% of its kinetic energy on the light atoms and their neighbours. The defect's other atoms may have modes of their own, which are given apart, and only where they were calculated and lie over 2% above the bands. The point group is that of the atoms within about 3 Å of the defect, to 0.05 Å. Modes that it makes degenerate are given as one, at their mean, since the cell's shape and its k-points can split them, and can lower the point group too. Wavenumbers are harmonic unless they're called anharmonic, and are for each element's commonest isotope. Whether a mode shows in infrared absorption or Raman scattering isn't calculated. A light atom's force constants and own wavenumbers are with every other atom held, along its three principal axes, and aren't lines of a spectrum. Its quartiles are those of the wavenumbers among which its kinetic energy along that axis is shared once all atoms move. Inside the host's bands these are rough, since they rest mostly on the perfect crystal's force constants, and are no sharp lines. A small v is a vacancy.", "structure_in_r²SCAN": {"shape": "One H lies between the sites, with 2 Mo at 1.83 Å and 1 Ta at 1.92 Å. One Ta lies on a 6-fold site of Mo, with 1 H at 1.92 Å and 6 S at 2.42 to 2.47 Å. Those two atoms are 1.92 Å apart.", "point_group": "C2v", "atoms_Å": {"H#1": "0.000 0.000 0.000", "Mo#2": "-1.605 0.874 -0.001", "Mo#3": "1.606 0.874 -0.001", "Ta#4": "0.001 -1.916 -0.001"}, "largest_force_left_eV/Å": 0.01}, "electrons_in_r²SCAN": {"net_spin_μB": 0, "least_gap_within_one_spin_at_the_k_point_eV": 1.35, "energies_of_other_net_spins_above_it_unrelaxed_eV": {"2 μB": 1.3}}, "top_of_the_host's_phonon_bands_in_r²SCAN": "476 cm⁻¹, from the force constants of a perfect cell of 120 sites. Those lack the long-range field of the longest longitudinal optical waves, which may lie higher, or in a gap. Without that field a gap among the optical bands can also close, and a mode in it then isn't listed.", "local_modes": [{"r²SCAN_wavenumber_cm⁻¹": 1562, "degeneracy": 1, "lies": "228% above the host's phonon bands", "shares_of_its_kinetic_energy": {"H#1": 0.99}, "moves_for_a_longest_of_1": {"H#1": "0.06 1.00 0.00"}, "changes_of_bonds_with_those_moves": {"H#1–Mo#2": -0.43, "H#1–Mo#3": -0.54, "H#1–Ta#4": 1.0}, "direction_of_H#1's_move": "90° from the c axis", "isotopes_in_r²SCAN": [{"change": "D in place of H at H#1", "wavenumber_cm⁻¹": 1108, "shift_cm⁻¹": -454.5, "ratio_of_H's_to_D's": 1.41}], "by_method_cm⁻¹": {"r²SCAN": 1562, "HSE06": 1572, "PBEsol": 1548, "RPBE": 1551}, "methods'_range_as_%_of_their_mean": 1.5}, {"r²SCAN_wavenumber_cm⁻¹": 1531, "degeneracy": 1, "lies": "222% above the host's phonon bands", "shares_of_its_kinetic_energy": {"H#1": 0.99}, "moves_for_a_longest_of_1": {"H#1": "1.00 -0.06 0.00"}, "changes_of_bonds_with_those_moves": {"H#1–Mo#2": 0.91, "H#1–Mo#3": -0.85}, "direction_of_H#1's_move": "90° from the c axis", "isotopes_in_r²SCAN": [{"change": "D in place of H at H#1", "wavenumber_cm⁻¹": 1087, "shift_cm⁻¹": -444.7, "ratio_of_H's_to_D's": 1.409}], "by_method_cm⁻¹": {"r²SCAN": 1531, "HSE06": 1545, "PBEsol": 1528, "RPBE": 1522}, "methods'_range_as_%_of_their_mean": 1.5}, {"r²SCAN_wavenumber_cm⁻¹": 718, "degeneracy": 1, "lies": "51% above the host's phonon bands", "shares_of_its_kinetic_energy": {"H#1": 0.96}, "moves_for_a_longest_of_1": {"H#1": "0.00 0.00 1.00"}, "direction_of_H#1's_move": "0° from the c axis", "isotopes_in_r²SCAN": [{"change": "D in place of H at H#1", "wavenumber_cm⁻¹": 522, "shift_cm⁻¹": -195.8, "ratio_of_H's_to_D's": 1.375}], "by_method_cm⁻¹": {"r²SCAN": 718, "HSE06": 704, "PBEsol": 611, "RPBE": 640}, "methods'_range_as_%_of_their_mean": 16.0}, {"r²SCAN_wavenumber_cm⁻¹": 247, "degeneracy": 1, "lies": "in the gap between the host's phonon bands, from 241 to 287 cm⁻¹", "motion": "It's mostly a motion of other atoms, with under a tenth of its kinetic energy on H#1.", "shares_of_its_kinetic_energy": {"Mo#2": 0.2, "Mo#3": 0.2, "Ta#4": 0.07}, "moves_for_a_longest_of_1": {"H#1": "0.00 0.34 0.02", "Mo#2": "-0.97 0.23 0.00", "Mo#3": "0.97 0.25 0.00", "Ta#4": "0.00 -0.45 0.00"}, "changes_of_bonds_with_those_moves": {"H#1–Mo#2": 0.8, "H#1–Mo#3": 0.81, "H#1–Ta#4": 0.79}}], "light_atoms_in_r²SCAN": [{"atom": "H#1", "neighbours_Å": {"Mo#2": 1.827, "Mo#3": 1.828, "Ta#4": 1.916}, "principal_axes": [{"axis": "-0.06 -1.00 0.00", "force_constant_eV/Å²": 9.01, "own_wavenumber_cm⁻¹": 1559, "quartiles_cm⁻¹": [1560, 1560, 1560]}, {"axis": "-1.00 0.06 0.00", "force_constant_eV/Å²": 8.64, "own_wavenumber_cm⁻¹": 1527, "quartiles_cm⁻¹": [1530, 1530, 1530]}, {"axis": "0.00 0.00 1.00", "force_constant_eV/Å²": 1.85, "own_wavenumber_cm⁻¹": 706, "quartiles_cm⁻¹": [720, 720, 720]}], "harmonic_zero_point_energy_saved_by_D_meV": 69}], "bonds_by_method_Å": {"mean from H#1 to Mo#2 and Mo#3": {"r²SCAN": 1.828, "HSE06": 1.829, "PBEsol": 1.832, "RPBE": 1.832}}, "host_crystal": {"primitive_cell_Å": ["3.1690 0.0000 0.0000", "-1.5845 2.7444 0.0000", "0.0000 0.0000 12.3240"], "supercell_matrices": {"72 sites": [[2, 4, 0], [2, -2, 0], [-1, 0, -1]]}}, "run_times": ["r²SCAN relaxation, force constants and local modes, in VASP, in the small cell (73 atoms): 3,027 s on 16 vCPUs (AMD EPYC).", "HSE06 relaxation and displacements, in VASP, in the small cell (73 atoms): 2,993 s on 32 vCPUs (AMD EPYC).", "PBEsol relaxation and displacements, in VASP, in the small cell (73 atoms): 547 s on 16 vCPUs (AMD EPYC).", "RPBE relaxation and displacements, in VASP, in the small cell (73 atoms): 546 s on 16 vCPUs (AMD EPYC).", "r²SCAN single point at another spin, in VASP, in the small cell (73 atoms): 561 s on 16 vCPUs (AMD EPYC)."]}